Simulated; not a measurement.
{"series": "The ions of Y(NMe2)₃₋ₙ(OH)ₙ, in the gas", "what_changes": "the number of NMe2 ligands that OH replaces, n", "about": "These values are gathered from the members' own records, and the series may have further members that aren't given here. A pair of members is compared in the methods that have both. The methods disagree on it if two put it in opposite orders, each by more than any stated margin, and it's otherwise too close to tell if one is within that margin. Signs are counted likewise. A percentage is null where the mean size is within the margin. Agreement between methods doesn't show that they're right.", "quantities": [{"quantity": "the vertical ionisation energy, in eV", "methods_and_checks": ["Single points in PySCF, in a triple-zeta basis with diffuse functions (quadruple zeta for CCSD(T)), on ωB97X-D3(BJ) structures, with a shared spin–orbit shift and, unless the value is vertical, zero-point energy. A member may never have been made. The check that follows covers only the members that are marked as within it. On 24 measured vertical ionisation energies of transition metals' compounds (d⁰ and d¹⁰ halides and oxides, metallocenes and two carbonyls), ωB97M-V is off by a mean of 0.22 eV (2.3%), which passes the limit of 5% that was set beforehand, as do its trends."], "members": [{"member": "Y(NMe2)3", "ωB97M-V": 7.43, "PBE0-D3(BJ)": 6.82, "r²SCAN-D4": 6.48, "B2GP-PLYP-D3(BJ)": 7.41}, {"member": "Y(NMe2)2(OH)", "ωB97M-V": 7.54, "PBE0-D3(BJ)": 7.08, "r²SCAN-D4": 6.81, "B2GP-PLYP-D3(BJ)": 7.53, "CCSD(T)": 7.6}, {"member": "Y(OH)3", "ωB97M-V": 10.56, "PBE0-D3(BJ)": 9.93, "r²SCAN-D4": 9.5, "B2GP-PLYP-D3(BJ)": 10.36, "CCSD(T)": 10.7}], "agreement": {"margin": 0.05, "all methods": {"on_each_member's_sign": {"agree": 3, "disagree": 0}, "on_each_pair's_order": {"agree": 3, "disagree": 0}}, "PBE0-D3(BJ) against ωB97M-V": {"on_each_member's_sign": {"agree": 3, "disagree": 0}, "on_each_pair's_order": {"agree": 3, "disagree": 0}, "mean_difference": -0.567, "mean_absolute_difference_as_percent_of_the_mean_size": 6.7, "mean_absolute_difference_in_changes_between_members_as_percent_of_their_mean_size": 5.4}, "r²SCAN-D4 against ωB97M-V": {"on_each_member's_sign": {"agree": 3, "disagree": 0}, "on_each_pair's_order": {"agree": 3, "disagree": 0}, "mean_difference": -0.913, "mean_absolute_difference_as_percent_of_the_mean_size": 10.7, "mean_absolute_difference_in_changes_between_members_as_percent_of_their_mean_size": 10.5}, "B2GP-PLYP-D3(BJ) against ωB97M-V": {"on_each_member's_sign": {"agree": 3, "disagree": 0}, "on_each_pair's_order": {"agree": 3, "disagree": 0}, "mean_difference": -0.0767, "mean_absolute_difference_as_percent_of_the_mean_size": 0.9, "mean_absolute_difference_in_changes_between_members_as_percent_of_their_mean_size": 6.1}, "CCSD(T) against ωB97M-V": {"on_each_member's_sign": {"agree": 2, "disagree": 0}, "on_each_pair's_order": {"agree": 1, "disagree": 0}, "mean_difference": 0.1, "mean_absolute_difference_as_percent_of_the_mean_size": 1.1, "mean_absolute_difference_in_changes_between_members_as_percent_of_their_mean_size": 2.6}}}, {"quantity": "the adiabatic ionisation energy, in eV", "methods_and_checks": ["Single points in PySCF, in a triple-zeta basis with diffuse functions (quadruple zeta for CCSD(T)), on ωB97X-D3(BJ) structures, with a shared spin–orbit shift and, unless the value is vertical, zero-point energy. A member may never have been made. Each ion has the lowest form that any start reached. Other isomers weren't searched for, and may lie lower. The check that follows covers only the members that are marked as within it. On 23 measured adiabatic ionisation energies of transition metals' compounds (small oxides, carbonyls, Cp compounds and three monofluorides), ωB97M-V is off by a mean of 0.22 eV (2.9%), which passes the limit of 5% that was set beforehand, as do its trends."], "members": [{"member": "Y(NMe2)3", "ωB97M-V": 6.86, "PBE0-D3(BJ)": 6.66, "r²SCAN-D4": 6.51, "B2GP-PLYP-D3(BJ)": 6.83}, {"member": "Y(NMe2)2(OH)", "ωB97M-V": 6.92, "PBE0-D3(BJ)": 6.77, "r²SCAN-D4": 6.62, "B2GP-PLYP-D3(BJ)": 6.93, "CCSD(T)": 7.02}, {"member": "Y(OH)3", "ωB97M-V": 9.7, "PBE0-D3(BJ)": 9.45, "r²SCAN-D4": 9.26, "B2GP-PLYP-D3(BJ)": 9.78, "CCSD(T)": 9.9}], "agreement": {"margin": 0.05, "all methods": {"on_each_member's_sign": {"agree": 3, "disagree": 0}, "on_each_pair's_order": {"agree": 3, "disagree": 0}}, "PBE0-D3(BJ) against ωB97M-V": {"on_each_member's_sign": {"agree": 3, "disagree": 0}, "on_each_pair's_order": {"agree": 3, "disagree": 0}, "mean_difference": -0.2, "mean_absolute_difference_as_percent_of_the_mean_size": 2.6, "mean_absolute_difference_in_changes_between_members_as_percent_of_their_mean_size": 3.5}, "r²SCAN-D4 against ωB97M-V": {"on_each_member's_sign": {"agree": 3, "disagree": 0}, "on_each_pair's_order": {"agree": 3, "disagree": 0}, "mean_difference": -0.363, "mean_absolute_difference_as_percent_of_the_mean_size": 4.6, "mean_absolute_difference_in_changes_between_members_as_percent_of_their_mean_size": 4.9}, "B2GP-PLYP-D3(BJ) against ωB97M-V": {"on_each_member's_sign": {"agree": 3, "disagree": 0}, "on_each_pair's_order": {"agree": 3, "disagree": 0}, "mean_difference": 0.02, "mean_absolute_difference_as_percent_of_the_mean_size": 0.5, "mean_absolute_difference_in_changes_between_members_as_percent_of_their_mean_size": 3.9}, "CCSD(T) against ωB97M-V": {"on_each_member's_sign": {"agree": 2, "disagree": 0}, "on_each_pair's_order": {"agree": 1, "disagree": 0}, "mean_difference": 0.15, "mean_absolute_difference_as_percent_of_the_mean_size": 1.8, "mean_absolute_difference_in_changes_between_members_as_percent_of_their_mean_size": 3.6}}}, {"quantity": "the adiabatic electron affinity, in eV", "methods_and_checks": ["Single points in PySCF, in a triple-zeta basis with diffuse functions (quadruple zeta for CCSD(T)), on ωB97X-D3(BJ) structures, with a shared spin–orbit shift and, unless the value is vertical, zero-point energy. A member may never have been made. Each ion has the lowest form that any start reached. Other isomers weren't searched for, and may lie lower. The check that follows covers only the members that are marked as within it. On 36 measured adiabatic electron affinities of transition metals' compounds (mostly oxides and carbonyls, with only two halides), ωB97M-V is off by a mean of 0.20 eV (9.8%), which passes the limit of 12% that was set beforehand, as do its trends."], "members": [{"member": "Y(NMe2)3", "ωB97M-V": 0.34, "PBE0-D3(BJ)": 0.52, "r²SCAN-D4": 0.57, "B2GP-PLYP-D3(BJ)": 0.45}, {"member": "Y(NMe2)2(OH)", "ωB97M-V": 0.28, "PBE0-D3(BJ)": 0.45, "r²SCAN-D4": 0.51, "B2GP-PLYP-D3(BJ)": 0.39, "CCSD(T)": 0.46}, {"member": "Y(OH)3", "note": "Y(OH)3⁻ keeps 1 imaginary mode, of up to 72i cm⁻¹, which pushing the atoms that way didn't remove.", "ωB97M-V": 0.21, "PBE0-D3(BJ)": 0.39, "r²SCAN-D4": 0.41, "B2GP-PLYP-D3(BJ)": 0.34, "CCSD(T)": 0.38}], "agreement": {"margin": 0.05, "all methods": {"on_each_member's_sign": {"agree": 3, "disagree": 0}, "on_each_pair's_order": {"agree": 2, "disagree": 0, "too_close_to_tell": 1}}, "PBE0-D3(BJ) against ωB97M-V": {"on_each_member's_sign": {"agree": 3, "disagree": 0}, "on_each_pair's_order": {"agree": 3, "disagree": 0}, "mean_difference": 0.177, "mean_absolute_difference_as_percent_of_the_mean_size": 63.9, "mean_absolute_difference_in_changes_between_members_as_percent_of_their_mean_size": 7.7}, "r²SCAN-D4 against ωB97M-V": {"on_each_member's_sign": {"agree": 3, "disagree": 0}, "on_each_pair's_order": {"agree": 3, "disagree": 0}, "mean_difference": 0.22, "mean_absolute_difference_as_percent_of_the_mean_size": 79.5, "mean_absolute_difference_in_changes_between_members_as_percent_of_their_mean_size": 23.1}, "B2GP-PLYP-D3(BJ) against ωB97M-V": {"on_each_member's_sign": {"agree": 3, "disagree": 0}, "on_each_pair's_order": {"agree": 2, "disagree": 0, "too_close_to_tell": 1}, "mean_difference": 0.117, "mean_absolute_difference_as_percent_of_the_mean_size": 42.2, "mean_absolute_difference_in_changes_between_members_as_percent_of_their_mean_size": 15.4}, "CCSD(T) against ωB97M-V": {"on_each_member's_sign": {"agree": 2, "disagree": 0}, "on_each_pair's_order": {"agree": 1, "disagree": 0}, "mean_difference": 0.175, "mean_absolute_difference_as_percent_of_the_mean_size": 71.4, "mean_absolute_difference_in_changes_between_members_as_percent_of_their_mean_size": 14.3}}}, {"quantity": "the peak of the total cross section for ionisation by electrons, in Å²", "methods_and_checks": ["The binary-encounter-Bethe (BEB) model, on PySCF's Hartree–Fock orbitals with its threshold moved to DFT's ionisation energy, or on G₀W₀'s levels from ωB97X-D3(BJ). Both have core potentials beyond Ne. On 1 measured peak cross section of a transition metal's compound, BEB on Hartree–Fock's levels is off by 0.30 Å² (2.0%), but that is too few to judge."], "members": [{"member": "Y(NMe2)3", "BEB on Hartree–Fock's levels": 28.2, "BEB on G₀W₀'s levels": 32.3}, {"member": "Y(NMe2)2(OH)", "BEB on Hartree–Fock's levels": 22.1, "BEB on G₀W₀'s levels": 25.2}, {"member": "Y(OH)3", "BEB on Hartree–Fock's levels": 9.85, "BEB on G₀W₀'s levels": 11.2}], "agreement": {"BEB on G₀W₀'s levels against BEB on Hartree–Fock's levels": {"on_each_member's_sign": {"agree": 3, "disagree": 0}, "on_each_pair's_order": {"agree": 3, "disagree": 0}, "mean_difference": 2.85, "mean_absolute_difference_as_percent_of_the_mean_size": 14.2, "mean_absolute_difference_in_changes_between_members_as_percent_of_their_mean_size": 15.0}}}, {"quantity": "the mean static electronic polarisability, in Å³", "methods_and_checks": ["ωB97M-V without its VV10 term, in PySCF, with all electrons in x2c-TZVPPall and diffuse functions. The polarisability is the electronic part alone, from the dipole in small static fields. The check that follows covers only the members that are marked as within it. On 16 measured polarisabilities (of hydrides, halides, three metallocenes and OsO4), ωB97M-V is off by a mean of 0.31 Å³ (3.6%), which passes the limit of 6% that was set beforehand, as do its trends."], "members": [{"member": "Y(NMe2)3", "ωB97M-V": 22.4}, {"member": "Y(NMe2)2(OH)", "ωB97M-V": 17.4}, {"member": "Y(OH)3", "ωB97M-V": 7.29}]}]}